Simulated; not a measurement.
{"formula": "CaPd4Al6", "space_group": "P-6m2", "property": "relaxed structure and formation energy", "method": {"name": "r²SCAN", "program": "dft", "known_error": "On alloys and other crystals with few anions or none in our tests, it missed measured formation enthalpies by 0.05 eV per atom and volumes by 1.5% on average. Its competing phases and elements may have used any of our builds. Put on one zero, their energies agreed within 0.13 meV per atom in nine of ten, but about one magnetic run in fifty ended in another state."}, "notes": ["A learned potential took the relaxation's first steps, and DFT finished it. No distortion of lower symmetry was looked for, except any that an order of spins or orbitals brings, so the crystal may be unstable against one.", "The hull is built from a list of measured and predicted phases of these elements, in the same method. Most of those were relaxed by a learned potential and then loosely by DFT, which in a few left the potential's cell as it was.", "In our tests the cohesive energies of 22 transition metals missed by 0.4 eV per atom on average, and a compound carries its elements' errors in proportion.", "The states at the Fermi level are averaged over about 0.1 eV.", "A label such as Pd1 counts that element's sites, in the structure's order.", "The formation energy is relative to fcc Ca, fcc Pd (ferromagnetic in r²SCAN, unlike the real metal; the moments lower that metal by about 10 meV per Pd atom) and fcc Al.", "Our list of phases has no other structure of this formula, so none was compared."], "structure": {"cell": {"a": 7.234, "c": 4.072}, "sites": [["Ca", "1a", 0, 0, 0], ["Pd", "1c", "1/3", "2/3", 0], ["Pd", "3k", 0.7975, 0.2025, 0.5], ["Al", "3j", 0.5343, 0.4657, 0], ["Al", "3k", 0.2023, 0.7977, 0.5]], "relaxed_in": "r²SCAN", "before_relaxation": {"source": "a calculated one from the Alexandria database", "space_group": "P-6m2", "cell": {"a": 7.295, "c": 4.089}, "sites": [["Ca", "1a", 0, 0, 0], ["Pd", "1c", "1/3", "2/3", 0], ["Pd", "3k", 0.7982, 0.2018, 0.5], ["Al", "3j", 0.5347, 0.4653, 0], ["Al", "3k", 0.2014, 0.7986, 0.5]]}}, "values": {"formation_energy_eV_per_atom": -0.753, "energy_above_hull_meV_per_atom": 56, "cohesive_energy_eV_per_atom": 4.39, "band_gap_eV": 0.0, "states_at_fermi_level_per_eV_per_atom": 0.31, "unenhanced_sommerfeld_coefficient_mJ_per_K2_per_mol_of_atoms": 0.73, "density_g_per_cm3": 5.65, "volume_Å3_per_atom": 16.77, "magnetic_order": "none", "dimensions_of_bonding": 3, "is_polar": false, "nearest_neighbours_Å": {"Pd–Al": 2.52, "Ca–Al": 3.25}, "neighbours": {"Ca": "12 Al (6 at 3.25 and 6 at 3.64 Å) and 6 Pd at 3.25 Å", "Pd1": "9 Al (3 at 2.52 and 6 at 2.62 Å)", "Pd2": "6 Al (2 at 2.54 and 4 at 2.62 Å), 2 Pd at 2.84 Å and 2 Ca at 3.25 Å", "Al1": "5 Pd (1 at 2.52 and 4 at 2.62 Å), 6 Al (2 at 2.87 and 4 at 3.01 Å) and 2 Ca at 3.64 Å", "Al2": "4 Pd (2 at 2.54 and 2 at 2.62 Å), 6 Al (2 at 2.84 and 4 at 3.01 Å) and 2 Ca at 3.25 Å"}, "lowest_mixture_of_other_formulas": [{"formula": "PdAl", "space_group": "P2_13", "share_of_atoms": 0.409, "formation_energy_eV_per_atom": -0.926, "structure_is_from": "the Materials Project"}, {"formula": "Ca2Pd3Al9", "space_group": "Cmcm", "share_of_atoms": 0.318, "formation_energy_eV_per_atom": -0.659, "structure_is_by_analogy": true}, {"formula": "CaPd2Al3", "space_group": "P6/mmm", "share_of_atoms": 0.273, "formation_energy_eV_per_atom": -0.808}], "energy_above_that_mixture_meV_per_atom": 56}, "notes_on_the_results": {"notes": ["No lower state came from starting with parallel spins."]}, "run_times": {"relaxation_and_ground_state": ["The learned potential PET-MAD, first guess at the structure, which DFT may not use (11 atoms): 15 s on 4 vCPUs (AMD EPYC).", "r²SCAN single point, 5 runs (11 atoms): from 12 s (225 k-points, light settings) to 22 s (225 k-points, spin-polarised, light settings) on 4 vCPUs, summing to 95 s.", "r²SCAN relaxation (11 atoms, 225 k-points, 5 steps): 25 s on 4 vCPUs (Intel Xeon).", "r²SCAN relaxation (11 atoms, 588 k-points, 4 steps): 12 s on 16 vCPUs (AMD EPYC).", "r²SCAN single point with band energies (11 atoms, 360 k-points, bands at 120 k-points): 12 s on 16 vCPUs (AMD EPYC).", "Together these used 15 vCPU-minutes."]}}